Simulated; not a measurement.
{"formula": "BaTa2O6", "space_group": "Pmma", "property": "surface energy and band edges", "of": {"face": "(0 0 1)", "termination": "half a plane of O, with O at 1.01 Å beneath it as cut"}, "method": {"name": "r²SCAN on a slab, with HSE06 for the band edges that are marked so", "program": "dft", "known_error": "In our tests on ten faces, ionisation energies were on average 0.4 eV off in HSE06 and 0.8 in r²SCAN, and up to 1.1 and 1.7 too low (MgO), and seven faces' affinities 0.3 and 0.4 eV off on average, and up to 0.9 and 1.2; the surface energy is untested."}, "notes": ["The band edges are the crystal's own, and leave out the face's states in the gap.", "The cut leaves half of one plane on each side, and a face that ends in a whole plane can have very different values.", "The cut breaks 9.7 Ba–O (2.91 Å) and 4.9 Ta–O (1.94 Å) bonds per nm², besides 19.5 Ba–O (3.37 to 3.46 Å) contacts, for the two new faces together.", "The slab is bare and stoichiometric. A learned potential (PET-OMat) chose its cut and starting positions, from which r²SCAN relaxed it, with its middle held. A reconstruction may have been missed.", "The values leave out spin–orbit coupling.", "The remaining notes are on the crystal's structure and ground state.", "In a wide-gap oxide of Ti, V, Nb, Ta, Mo or W, the gap in r²SCAN is typically 0 to 15% below the measured edge of absorption, by our tests."], "caution": "Some of these results are doubtful; see the notes after them.", "values": {"surface_energy_J_per_m2": 0.95, "ionisation_energy_eV": 6.96, "electron_affinity_eV": 3.89, "ionisation_energy_hse06_eV": 7.72, "electron_affinity_hse06_eV": 3.66, "gap_at_face_eV": 2.94, "filled_surface_states_above_valence_top_eV": 0.13, "tensile_surface_stress_averaged_over_directions_N_per_m": 2.7, "outer_atoms_move_out_from_slab_middle_A": {"O": 0.08}}, "structure": {"cell": {"a": 10.467, "b": 3.922, "c": 6.194}, "sites": [["Ba", "2e", 0.25, 0, 0.1848], ["Ta", "4j", 0.0759, 0.5, 0.7151], ["O", "2b", 0, 0.5, 0], ["O", "2f", 0.25, 0.5, 0.8377], ["O", "4i", 0.0815, 0, 0.7205], ["O", "4j", 0.1083, 0.5, 0.3975]], "relaxed_in": "r²SCAN", "starting_structure": "a calculated one from the Open Quantum Materials Database", "slab": {"atoms": 108, "thickness_A": 18.6, "surface_cell": {"a": 7.84, "b": 10.47, "gamma": 90.0}}}, "ground_state": {"method": "r²SCAN", "program": "dft", "energy_above_hull_meV_per_atom": 24, "magnetic_order": "none"}, "notes_on_the_results": {"notes": ["Relaxed in a learned potential, the crystal itself gains a little by distorting, which may have lowered this surface energy by up to 0.08 J/m².", "Another cut of this face gives 1.09 J/m².", "The remaining notes are on the crystal's structure and ground state.", "The crystal lies 24 meV per atom above another structure of this formula, one built by analogy with a form of BaNb₂O₆, in space group Pbam."]}, "run_times": {"this_property": ["The learned potential PET-OMat, first guess at the structure, which DFT may not use (18 atoms): 9 s on 4 vCPUs (Intel Xeon).", "The learned potential PET-OMat, screening and relaxations of candidate slabs, 3 runs (at most 128 atoms): from 3.6 min (1 face) to 13 min (12 faces) on 16 vCPUs, summing to 21 min.", "r²SCAN relaxation in a fixed cell, 8 runs (cell with vacuum): from 24 s (36 atoms, 10 k-points, 7 steps) to 1.9 min (180 atoms, 3 k-points, 9 steps) on 16 vCPUs (AMD EPYC), summing to 6.9 min.", "r²SCAN single point, 12 runs: from 18 s (72 atoms, 4 k-points, cell with vacuum) to 4.1 min (90 atoms, 56 k-points, cell with vacuum) on 16 vCPUs, summing to 12 min.", "r²SCAN single point, 8 runs: from 16 s (18 atoms, 48 k-points) to 60 s (36 atoms, 12 k-points, cell with vacuum) on 4 vCPUs, summing to 3.7 min.", "r²SCAN single point with band energies, 4 runs (cell with vacuum): from 36 s (54 atoms, 12 k-points, bands at 21 k-points) to 3.2 min (180 atoms, 6 k-points, bands at 14 k-points) on 16 vCPUs (AMD EPYC), summing to 6.1 min.", "r²SCAN single point with band energies, 2 runs (18 atoms, 30 k-points, bands at 1 k-point): 8 s each on 4 vCPUs (AMD EPYC).", "HSE06 single point with band energies (18 atoms, 30 k-points, bands at 4 k-points): 19 s on 16 vCPUs (AMD EPYC).", "HSE06 single point, 4 runs (cell with vacuum): from 27 s (36 atoms, 4 k-points) to 2.0 min (108 atoms, 2 k-points) on 16 vCPUs (AMD EPYC), summing to 5.5 min.", "Together these used 14 vCPU-hours.", "These runs were for 5 cuts of its faces together."]}}